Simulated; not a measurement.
{"formula": "Sr2PtSn6", "space_group": "Amm2", "property": "Mössbauer parameters", "of": {"nucleus": "119Sn"}, "method": {"name": "r²SCAN", "program": "dft", "known_error": "In our tests its isomer shifts missed 27 measured ones by 0.12 mm/s on average, and its splittings were typically a quarter off, and too large for tin(II)."}, "notes": ["The parameters are for atoms at rest. Velocities are for the γ ray of 23.87 keV. The splitting has the sign of eQVzz, for the excited level's tabulated quadrupole moment Q of −132 mb (Stone, IAEA, INDC(NDS)-0833, 2021). A site's number counts its element's sites in the structure's order.", "The isomer shift is against CaSnO₃ or SnO₂, from the density at the nucleus by a straight line that is fitted to the measured shifts of 27 sites. How well it ranks similar crystals hasn't been tested.", "Spin–orbit coupling is left out, which can move the gradients at and beside Pt and Sn. In our tests it moved some heavy elements' by next to nothing, and Bi's in Bi₂Se₃ by over half.", "The remaining notes are on the crystal's structure and ground state.", "r²SCAN puts grey tin, the reference for Sn, about 0.1 eV per atom too far below white tin, the metal (against the real difference in Mehl et al., arXiv:2010.07168). So a metal's formation energy can be about 0.1 eV too high for each Sn atom, as our fit to measured intermetallics also finds, with a wide scatter. That changes its energy above the hull only where elemental Sn is a competing phase."], "structure": {"cell": {"a": 4.578, "b": 4.503, "c": 25.294}, "sites": [["Sr", "2a", 0, 0, 0], ["Sr", "2a", 0, 0, 0.3313], ["Pt", "2b", 0.5, 0, 0.5527], ["Sn", "2a", 0, 0, 0.6096], ["Sn", "2a", 0, 0, 0.7231], ["Sn", "2b", 0.5, 0, 0.1111], ["Sn", "2b", 0.5, 0, 0.2249], ["Sn", "2b", 0.5, 0, 0.4488], ["Sn", "2b", 0.5, 0, 0.8807]], "relaxed_in": "r²SCAN", "starting_structure": "a calculated one from the Alexandria database"}, "values": {"sites": {"Sn1": {"isomer_shift_mm_per_s": 1.99, "quadrupole_splitting_mm_per_s": -1.23, "Vzz_1e21_V_per_m2": 14.1, "asymmetry": 0.59, "Vzz_axis": "along b"}, "Sn2": {"isomer_shift_mm_per_s": 2.39, "quadrupole_splitting_mm_per_s": 1.04, "Vzz_1e21_V_per_m2": -12.4, "asymmetry": 0.28, "Vzz_axis": "along c (towards a neighbouring Sn)"}, "Sn3": {"isomer_shift_mm_per_s": 2.04, "quadrupole_splitting_mm_per_s": -1.28, "Vzz_1e21_V_per_m2": 14.4, "asymmetry": 0.67, "Vzz_axis": "along a"}, "Sn4": {"isomer_shift_mm_per_s": 2.37, "quadrupole_splitting_mm_per_s": 1.1, "Vzz_1e21_V_per_m2": -12.7, "asymmetry": 0.54, "Vzz_axis": "along c (towards a neighbouring Sn)"}, "Sn5": {"isomer_shift_mm_per_s": 1.86, "quadrupole_splitting_mm_per_s": 0.48, "Vzz_1e21_V_per_m2": -5.72, "asymmetry": 0.17, "Vzz_axis": "along c (towards a neighbouring Pt)"}, "Sn6": {"isomer_shift_mm_per_s": 2.19, "quadrupole_splitting_mm_per_s": -0.72, "Vzz_1e21_V_per_m2": 8.09, "asymmetry": 0.64, "Vzz_axis": "along b"}}, "mean_isomer_shift_mm_per_s": 2.14}, "ground_state": {"method": "r²SCAN", "program": "dft", "energy_above_hull_meV_per_atom": 50, "magnetic_order": "none"}, "notes_on_the_results": {"notes": ["By Löwdin's projections, Sn1's valence shell holds 1.41 s and 2.61 p electrons, of which the p orbital along the axis of Vzz holds 0.80 electrons, and the two across it 0.90 each on average; Sn3's valence shell holds 1.42 s and 2.57 p electrons, of which the p orbital along the axis of Vzz holds 0.79 electrons, and the two across it 0.89 each on average; Sn4's valence shell holds 1.50 s and 2.55 p electrons, of which the p orbital along the axis of Vzz holds 0.94 electrons, and the two across it 0.80 each on average. These counts move charge from anions to cations, so they compare only between sites with like neighbours, and to about 0.03 electron. In our tests an imbalance of under 0.2 electron followed the gradient poorly. In a few test crystals an s electron was worth about +3.6 mm/s of shift, and a p electron −0.4."]}, "run_times": {"this_property": ["r²SCAN single point with electric field gradients, 2 runs (9 atoms): 13 s (720 k-points) and 43 s (1,600 k-points) on 16 vCPUs (AMD EPYC).", "r²SCAN single point (9 atoms, 432 k-points): 90 s on 4 vCPUs (Intel Xeon).", "Together these used 21 vCPU-minutes."]}}